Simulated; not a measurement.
{"formula": "K2SrP4O12", "space_group": "I-4", "property": "point defect", "of": {"defect": "O vacancy", "site": ["O", "8g", 0.1887, 0.7521, 0.3369]}, "method": {"name": "DD-RSH-CAM supercell at one k-point, with the atoms held where r²SCAN left them after a search in PBEsol, and corrected for its size", "program": "VASP 6.6.1, with our DFT code for the band gap and the permittivities, and pydefect 0.10.1 for the correction", "known_error": "Seven anion vacancies' levels were 0.2 eV from measured ones on average."}, "notes": ["Only the nearest neighbours are listed, so longer bonds may be left out.", "In our tests on nine oxides of Zn, Cd or main-group metals, DD-RSH-CAM's gap was always wider than the measured one, by 0.7 eV on average. So this gap may be too wide, and levels may lie nearer one edge or both than is given.", "The remaining notes are on the crystal's structure and ground state.", "The gap in r²SCAN is typically 20 to 30% too narrow, by our tests."], "caution": "Some of these results are doubtful; see the notes after them.", "structure": {"cell": {"a": 7.441, "c": 10.164}, "sites": [["K", "4e", 0, 0, 0.1737], ["Sr", "2c", 0, 0.5, 0.25], ["P", "8g", 0.1586, 0.2193, 0.5338], ["O", "8g", 0.0535, 0.8045, 0.5651], ["O", "8g", 0.1134, 0.6926, 0.0415], ["O", "8g", 0.1887, 0.7521, 0.3369]], "relaxed_in": "r²SCAN", "starting_structure": "a measured one from the Crystallography Open Database"}, "values": {"host_band_gap_eV": 10.71, "stable_charges": [2, 0], "further_charges_may_be_stable": true, "transition_levels": [{"charges": "+2/0", "above_valence_band_eV": 4.76, "below_conduction_band_eV": 5.95}]}, "ground_state": {"method": "r²SCAN", "program": "our DFT code", "energy_above_hull_meV_per_atom": 0, "magnetic_order": "none"}, "notes_on_the_results": {"notes": ["Charges from +2 to 0 were calculated, in a supercell of 76 atoms whose images lie 10.5 Å apart. There, at one k-point, VASP relaxed nine defect structures with PBEsol, and then, with r²SCAN, the best at each charge that the defect held. A relaxation stops, often at its first step in the second functional, once it is predicted to gain under 4 meV more in the first or 8 meV in the second, and that gain is counted. One that runs out of steps may have up to 50 meV left. The size correction (after Kumagai and Oba) uses a static permittivity of 5.5 to 6.1 by axis. Of three sites it is on the one that is lowest at a charge of +2, by 0.67 and 1.02 eV in PBEsol. Its other charges were started only there, and on another site its levels may differ.", "VASP then ran DD-RSH-CAM on three of the defect's structures and on the perfect cell, with the atoms held. Those are the states that were stable in r²SCAN or might become so, and the hybrid hasn't tested any other charge. The valence-band top is the perfect cell's highest level, moved by r²SCAN's step from its k-point to the true top, and the gap of 10.7 eV is DD-RSH-CAM's by our DFT code. DD-RSH-CAM's share of exact exchange falls from 100% at short range to 43% at long range, which is the inverse of the crystal's electronic permittivity, and is half way between at 0.3 Å.", "As the Fermi level rises through the gap, the defect's charge goes from +2 to 0. (+2/0) lies 4.76 eV above the valence-band top and 5.95 eV below the conduction-band bottom. It takes more than one electron at once (negative U), and there the charge +1 lies 0.41 eV higher. No negative state was found to be stable in the gap.", "Counting from the valence-band top, the study from r²SCAN's energies, in HSE06's gap of 7.6 eV, has (+2/0) at 2.50 eV. That puts (+2/0) 5.15 eV below HSE06's conduction-band bottom.", "At a charge of +2, one O atom nearby moves 3.1 Å, to lie between two empty sites, and then has 2 P at 1.65 Å, while 2 other O atoms move 2.4 to 2.9 Å. At a charge of 0, one O atom nearby moves 2.6 Å, to lie between two empty sites, and then has 2 P at 1.60 to 1.70 Å, while 2 other O atoms move 2.4 to 2.5 Å.", "At a charge of +2, DD-RSH-CAM leaves a force of 3.5 eV/Å, net of any in the perfect cell, on an atom, so that state might gain up to some tenths of an eV by relaxing.", "No run was made at a negative charge, since the search stops where PBEsol shows no level of the defect's own for more electrons, so such a state isn't ruled out."]}, "run_times": {"this_property": ["Our DFT code, r²SCAN DFPT permittivity and Born charges with their ground state (19 atoms, 45 k-points): 67 s on 16 vCPUs (AMD EPYC).", "Our DFT code, RPA@r²SCAN dielectric matrix at one q-point with its ground state (19 atoms, 4 k-points, 1,174 empty bands, 150 eV screening cutoff): 48 s on 16 vCPUs (AMD EPYC).", "Our DFT code, DD-RSH-CAM single point (19 atoms, 16 k-points): 18 s on 16 vCPUs (AMD EPYC).", "Our DFT code, DD-RSH-CAM's screened stand-in single point with band energies (19 atoms, 16 k-points, bands at 1 k-point): 22 s on 16 vCPUs (AMD EPYC).", "Our DFT code, r²SCAN single point (19 atoms, 45 k-points): 7 s on 4 vCPUs (Intel Xeon).", "Our DFT code, HSE06 single point with band energies (19 atoms, 16 k-points, bands at 1 k-point): 42 s on 16 vCPUs (Intel Xeon).", "Our DFT code, r²SCAN single point with band energies (19 atoms, 4×4×4 k-mesh, bands at 4 k-points): 13 s on 4 vCPUs (Intel Xeon).", "Our DFT code, r²SCAN DFPT Γ-point phonons, permittivity and Born charges with their ground state (19 atoms, 45 k-points): 7.2 min on 16 vCPUs (Intel Xeon).", "pydefect, finite-size charge corrections, 11 runs: 2 to 4 s each on 4 vCPUs, summing to 28 s.", "Its runs, timed or not, include those on the perfect crystal, and the semilocal search for the defect's structures."]}}